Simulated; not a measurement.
{"formula": "LaPt4Ga2Al", "space_group": "R-3m", "property": "electric field gradients and quadrupole couplings", "method": {"name": "r²SCAN", "program": "dft", "known_error": "These runs use's own PAW data, which differ from the ground state's."}, "notes": ["The gradients are for atoms at rest. Vzz is the tensor's principal value of largest size. A coupling is the size of eQVzz/h, for the isotope's tabulated quadrupole moment Q (Stone, IAEA, INDC(NDS)-0833, 2021). A site's number counts its element's sites in the structure's order.", "Spin–orbit coupling is left out, which can move the gradients at and beside Pt. In our tests it moved some heavy elements' by next to nothing, and Bi's in Bi₂Se₃ by over half."], "caution": "Some of these results are doubtful; see the notes after them.", "structure": {"cell": {"a": 4.289, "c": 26.783}, "sites": [["La", "3a", 0, 0, 0], ["Pt", "6c", 0, 0, 0.1377], ["Pt", "6c", 0, 0, 0.4069], ["Ga", "6c", 0, 0, 0.2425], ["Al", "3b", 0, 0, 0.5]], "relaxed_in": "r²SCAN", "starting_structure": "a calculated one from the Alexandria database"}, "values": {"sites": {"La": {"Vzz_1e21_V_per_m2": -4.34, "asymmetry": 0.0, "isotope": "139La", "quadrupole_coupling_size_MHz": 21.6, "highest_NQR_line_MHz": 4.63}, "Pt1": {"Vzz_1e21_V_per_m2": 2.34, "asymmetry": 0.0, "Vzz_axis": "along c (towards a neighbouring Ga)"}, "Pt2": {"Vzz_1e21_V_per_m2": 0.71, "asymmetry": 0.0, "Vzz_axis": "along c (towards a neighbouring Al)"}, "Ga": {"Vzz_1e21_V_per_m2": 7.62, "asymmetry": 0.0, "isotope": "69Ga", "quadrupole_coupling_size_MHz": 31.5, "highest_NQR_line_MHz": 15.8}, "Al": {"Vzz_1e21_V_per_m2": -0.03}}}, "ground_state": {"method": "r²SCAN", "program": "dft", "energy_above_hull_meV_per_atom": 40, "magnetic_order": "none"}, "notes_on_the_results": {"notes": ["At Pt2, a coarser mesh of k-points changes the gradient by 11%.", "By Löwdin's projections in the DFT code, Pt1's d orbitals hold 9.05 electrons, and dxy + dx²−y² − (dxz + dyz)/2 − dz² is −0.03, with z along the axis of Vzz; Pt2's d orbitals hold 8.99 electrons, and dxy + dx²−y² − (dxz + dyz)/2 − dz² is −0.10, with z along the axis of Vzz. These counts move charge from anions to cations, so they compare only between sites with like neighbours, and to about 0.03 electron. A positive imbalance makes Vzz more positive, but uneven p orbitals, which aren't counted, often outweigh it.", "The gradient at Pt1 and Pt2 is what is left of large parts that cancel.", "At La, Ga and Al, a coarser mesh of k-points may change the gradient by up to a quarter, or by 0.04 × 10²¹ V/m² where it is small.", "We haven't compared a gradient at Pt1 and Pt2 with measurement, so the known error doesn't cover it.", "At Al the asymmetry comes out as 0.00, and 27Al's coupling and highest NQR line as 0.109 and 0.033 MHz. Only Vzz is given as a value, and it shows only that the gradient is near zero, since in a metal so small a one may be mostly the k-mesh's noise."]}, "run_times": {"this_property": ["r²SCAN single point with electric field gradients (8 atoms, 3,200 k-points): 1.9 min on 4 vCPUs (Intel Xeon).", "r²SCAN single point with electric field gradients on a coarser k-mesh as a check (8 atoms, 1,350 k-points): 52 s on 4 vCPUs (Intel Xeon).", "r²SCAN single point (8 atoms, 722 k-points): 33 s on 4 vCPUs (Intel Xeon).", "Together these used 13 vCPU-minutes."]}}